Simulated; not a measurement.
{"material": "A free film of monoclinic (P2₁/c) HfO2 with (-111) faces, 3 layers of cations thick, at its crystal's own lattice, bare", "series": ["A free film of monoclinic (P2₁/c) HfO2 with (-111) faces, at its crystal's own lattice, bare. What changes is the thickness.", "A free film of a compound in the phase monoclinic (P2₁/c) with (-111) faces, 3 layers of cations thick, at its crystal's own lattice, bare. What changes is the compound.", "A free film of monoclinic (P2₁/c) HfO2 with (-111) faces, 3 layers of cations thick, bare. What changes is the strain.", "A free film of monoclinic (P2₁/c) HfO2 with (-111) faces, 3 layers of cations thick, at its crystal's own lattice, with both faces ended alike. What changes is the ending.", "A free film of HfO2 with faces that come from the fluorite cube's {111}, 3 layers of cations thick, at its crystal's own lattice, bare. What changes is the phase and its face."], "method": "Plane-wave PAW DFT in VASP 6.6.1, with static nuclei and a 600 eV cutoff, on a neutral periodic film of Hf12O24 with 14 Å of vacuum and a dipole correction. It was cut from the crystal's r²SCAN+rVV10 structure (indexed on a cell of 5.087, 5.183 and 5.249 Å at 90.0°, 99.3° and 90.0°), with a face of 6.693 × 7.262 Å at 63.7°. Energies are on a 1×2 k-mesh that is shifted off Γ. Levels are on a 2×2 one with Γ, which can miss a band's edge, and so are HSE06's energies, as differences from r²SCAN+rVV10's. One-shot HSE06 is HSE06's energy and levels on r²SCAN+rVV10's orbitals, without self-consistency. There is no vibrational energy, substrate or electrode. The learned potential PET-MAD, with an electrostatic term of ours, relaxed 255 arrangements of a face on 1 cut between the layers of cations, with the inside held, and then 10 whole films. It also relaxed 3 starts made from the forms that like films take at another thickness or strain, in a smaller cell or in a like compound. With steps from PET-MAD, r²SCAN+rVV10 relaxed 1 structure. No larger cell was searched, and no other phase unless this film or a like one fell into it. Every atom was free, with no symmetry. The other functionals' values are single points on that structure and on its crystal's. By our own marks, a film keeps its phase if at most a twentieth of its middle layers' bonds break, as few are new, and as vectors they lie within 0.42 Å of the crystal's on average. A bond that moves by over 1.2 Å counts as broken.", "known_errors": ["r²SCAN+rVV10's bare surface energies, as means over Wulff shapes, against 17 measured on oxides, nearly all by calorimetry on powders: 28% off on average (our mark is 25%), and 7 are too large in size; the changes between them are 79% off (mark 50%), and 37 of 49 go the right way. This missed our marks. The measurements disagree too: monoclinic ZrO2 has 3.45 J/m² by its heat of solution (Radha et al., 2009), and 1.93 by that of adsorbing water (Drazin and Castro, 2015).", "r²SCAN+rVV10's shifts of the outer atoms, against 18 from diffraction on TiO2, Al2O3, MgO and ZnO: 64% off on average (our mark is 40%), and 12 are too large in size; 16 of 18 have the right sign. This missed our marks.", "The crystals' ionisation energies in HSE06, one-shot or self-consistent, against 9 from photoemission on oxides and GaN: 7% off on average (our mark is 10%), and 3 are too large in size; the changes between them are 71% off (mark 50%), and 24 of 27 go the right way. This missed our marks.", "A search with twice the effort, from another seed, found a lower form, by over 0.02 J/m², in 0 of 40 bare films that keep their phase. The largest gain was 0.00 J/m², or 0% of their mean surface energy.", "The records give the forms so found, but a film with no such start may have missed as much.", "In PBEsol, Quantum ESPRESSO's energies for each area differ from VASP's by 1.1% on average, in 82 of our bare films.", "On average over the 348 of our bare HfO2 films that had both, one-shot HSE06 differs from self-consistent HSE06 by 0.3% in the energy for each area, +0.05 eV (+0.6%) in the ionisation energy and +0.13 eV (+2.5%) in the gap.", "Another code, our DFT code, with its own PAW files, puts the polar, antipolar and tetragonal crystals' r²SCAN+rVV10 energies over the monoclinic's within 2.1 meV per cation of VASP's, and within 3.5%."], "thickness_at_the_crystal's_density_nm": 0.94, "r²SCAN+rVV10_phase": "Of the 50 bonds that its middle has as cut, it has broken 0, and it has made 0 new. As vectors they lie 0.10 Å from the crystal's. The coordination there is 6.8. So it keeps its phase.", "energies": {"about": "The film's energy over that of its crystal, for the area of its two faces, so it's their mean.", "surface_energy_J_per_m2": {"r²SCAN+rVV10": 1.502, "r²SCAN": 1.265, "PBEsol": 1.181, "LDA": 1.398, "one-shot HSE06": 1.133, "HSE06": 1.129, "spread_as_percent_of_the_main_value": 25}, "the_compound's_usual_phase": "monoclinic (P2₁/c)", "the_film's_energy_over_that_phase's_crystal_meV_per_cation": {"r²SCAN+rVV10": 680.7, "r²SCAN": 573.1, "PBEsol": 534.9, "LDA": 633.6, "one-shot HSE06": 513.2, "HSE06": 511.5}}, "r²SCAN+rVV10_stress": {"about": "The film's stress beyond its crystal's, as the mean of its two faces. It's positive where a face would shrink, and x is along the cell's first axis.", "surface_stress_N_per_m": {"xx": 3.94, "yy": 2.4, "xy": 0.09}}, "levels_eV": {"the_top's_vacuum_over_the_bottom's": {"r²SCAN+rVV10": 0.0, "r²SCAN": 0.0, "PBEsol": 0.0, "LDA": 0.0, "HSE06": 0.0}, "about_the_edges": "Against the vacuum beside each face. The film's own edges are its last filled and first empty levels, wherever in the film they lie. The crystal's edges are those of the bulk, placed by the mean potential at the middle layers' cations, so they leave out surface states and confinement.", "the_film's_own_edges": {"r²SCAN+rVV10": {"top": {"ionisation_energy": 6.84, "electron_affinity": 2.4}, "bottom": {"ionisation_energy": 6.84, "electron_affinity": 2.4}, "gap": 4.44}, "one-shot HSE06": {"top": {"ionisation_energy": 7.59, "electron_affinity": 1.93}, "bottom": {"ionisation_energy": 7.59, "electron_affinity": 1.93}, "gap": 5.66}, "HSE06": {"top": {"ionisation_energy": 7.54, "electron_affinity": 1.99}, "bottom": {"ionisation_energy": 7.53, "electron_affinity": 1.99}, "gap": 5.55}}, "the_crystal's_edges": {"r²SCAN+rVV10": {"top": {"ionisation_energy": 7.27, "electron_affinity": 2.71}, "bottom": {"ionisation_energy": 7.27, "electron_affinity": 2.71}, "gap": 4.56}, "one-shot HSE06": {"top": {"ionisation_energy": 8.01, "electron_affinity": 2.25}, "bottom": {"ionisation_energy": 8.0, "electron_affinity": 2.25}, "gap": 5.75}, "HSE06": {"top": {"ionisation_energy": 7.97, "electron_affinity": 2.32}, "bottom": {"ionisation_energy": 7.97, "electron_affinity": 2.31}, "gap": 5.65}}}, "r²SCAN+rVV10_structure": {"about": "Coordinations are Hoppe's effective ones, with their weighted bond lengths. An anion's charge is Bader's, with its hydrogens'. A face's anions are those down to 1.2 Å under its outer layer of cations.", "space_group_within_0.05_A": "P-1", "its_cut_leaves_two_like_faces": true, "the_crystal": {"coordination": 6.8, "bond_A": 2.125, "bader_charge_e": 2.65, "anions": ["4 O on 3 cations at 2.08 Å, -1.30 e", "4 O on 4 cations at 2.19 Å, -1.35 e"]}, "layers_of_cations_from_the_top": {"coordination": [5.8, 6.8, 5.8], "bond_A": [2.106, 2.125, 2.106], "bader_charge_e": [2.63, 2.66, 2.63]}, "spacings_between_them_A": [3.153, 3.153], "their_changes_from_the_crystal's_percent": [0.6, 0.6], "each_face's_anions_and_any_foreign_ones_inside": {"top": ["1 O on 2 cations at 1.97 Å, -1.21 e", "4 O on 3 cations at 2.13 Å, -1.33 e", "2 O on 4 cations at 2.18 Å, -1.35 e"], "bottom": ["1 O on 2 cations at 1.97 Å, -1.21 e", "4 O on 3 cations at 2.13 Å, -1.33 e", "2 O on 4 cations at 2.18 Å, -1.35 e"]}, "cell_A": [[6.693, 0.0, 0.0], [3.221, 6.509, 0.0], [0.0, 0.0, 22.8]], "fractional_positions": {"O": "0.3876 0.9482 0.6925; 0.7676 0.0776 0.6728; 0.3017 0.5900 0.6682; 0.0017 0.2552 0.6509; 0.7353 0.6190 0.6424; 0.4103 0.2632 0.6073; 0.9641 0.7883 0.5980; 0.3214 0.9140 0.5831; 0.7007 0.3364 0.5551; 0.0669 0.4410 0.5390; 0.6182 0.9707 0.5286; 0.3064 0.6133 0.5085; 0.0274 0.9964 0.4915; 0.7157 0.6389 0.4714; 0.2670 0.1686 0.4610; 0.6332 0.2733 0.4449; 0.0126 0.6956 0.4169; 0.3698 0.8214 0.4020; 0.9236 0.3464 0.3927; 0.5986 0.9907 0.3576; 0.3322 0.3544 0.3491; 0.0322 0.0196 0.3318; 0.5664 0.5321 0.3272; 0.9463 0.6615 0.3075", "Hf": "0.1345 0.9319 0.6528; 0.6470 0.3759 0.6416; 0.5961 0.9342 0.6297; 0.0864 0.4848 0.6290; 0.4284 0.3013 0.5156; 0.9457 0.7596 0.5049; 0.3881 0.8500 0.4951; 0.9055 0.3083 0.4844; 0.2476 0.1249 0.3710; 0.7379 0.6755 0.3703; 0.6870 0.2338 0.3584; 0.1995 0.6778 0.3472"}}, "run_times": ["a crystal's r²SCAN+rVV10 relaxation in VASP, with steps from PET-MAD (12 atoms): 473 s on 16 vCPUs (AMD EPYC).", "a search of the faces with the learned potential PET-MAD, 2 runs (36 atoms): 132 to 256 s each on 16 vCPUs (AMD EPYC, Intel Xeon).", "a film's r²SCAN+rVV10 relaxation in VASP, with steps from PET-MAD (36 atoms): 496 s on 16 vCPUs (AMD EPYC).", "relaxations with the learned potential PET-MAD (36 atoms): 28 s on 8 vCPUs (Intel Xeon).", "a film's single points in VASP, in r²SCAN+rVV10, r²SCAN, PBEsol and the LDA, with Bader's charges by critic2 (36 atoms): 657 s on 16 vCPUs (AMD EPYC).", "a film's one-shot HSE06 single point in VASP, after one in r²SCAN+rVV10 (36 atoms): 581 s on 16 vCPUs (AMD EPYC).", "a film's HSE06 single point in VASP, after one in r²SCAN+rVV10 (36 atoms): 3,110 s on 32 vCPUs (AMD EPYC).", "a crystal's single points in VASP, in r²SCAN+rVV10, r²SCAN, PBEsol and the LDA, with Bader's charges by critic2 (12 atoms): 213 s on 8 vCPUs (AMD EPYC).", "a crystal's one-shot HSE06 single point in VASP, after one in r²SCAN+rVV10, 2 runs (12 atoms): 135 to 283 s each on 8 vCPUs (AMD EPYC).", "a crystal's HSE06 single point in VASP, after one in r²SCAN+rVV10, 2 runs (12 atoms): 583 to 653 s each on 32 vCPUs (AMD EPYC, Intel Xeon).", "a crystal's single points in VASP, in r²SCAN+rVV10, r²SCAN, PBEsol and the LDA, with Bader's charges by critic2 (12 atoms): 176 s on 16 vCPUs (AMD EPYC)."]}